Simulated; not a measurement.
{"what": "Modifying a surface, as before an etch: added H, on bare Cu(110)", "coverage": "2 H atoms in the cell, which is 2.8 per nm², or 1/4 for each (1×1) cell of the unreconstructed face", "series": "The coverage changes, through 1, 2, 4, 6, 8, 12 and 16 in the cell.", "method": "Plane-wave PAW DFT in our DFT code, with a smooth cutoff centred on 570 eV, a Γ-centred 3×5 mesh, a dipole correction, and Gaussian smearing of 0.2 eV, extrapolated to zero. Slabs and gases were relaxed in r²SCAN+rVV10. RPBE and rev-vdW-DF2 are single points on the r²SCAN+rVV10 structures and lattice, and of those only rev-vdW-DF2 has dispersion. The cell keeps the untreated lattice, so a modified layer can be strained. Energies have no zero-point, thermal or spin–orbit terms, and none is a barrier. Each slab's energy had a search for lower electronic states, spin-polarised ones included. Each gas is the lowest of a few shapes, in each functional's own lowest spin, which needn't be the measured ground state.", "starting_surface": "Cu₆₄, over 71.7 Å². The slab was cut from the bulk crystal, with 8 atomic layers. The lowest 3 are held at the bulk's places.", "search": "Basin hopping with short anneals, on the learned potentials PET-MAD-XS and PET-MAD-S (1.6), which have no spin, tried 7,884 structures, with the added atoms on the surface, in its bonds and beneath it. The lowest structures with other added elements were also tried here, first on a learned potential. The surface's own atoms could move, but none was added or lost. A structure didn't count if a molecule had come off (but for a hydride that hydrogen bonds hold), if two like added atoms had bonded, if one lay among the held atoms, or if it stood over 6 Å above the starting top. DFT calculated 16 of them and relaxed 9, with PET-MAD-S choosing the optimiser's steps. DFT ranked them without spin, apart from the few that had a search for lower states. The lowest in this cell needn't be the real surface's form, nor one that it can reach.", "known_errors": "This kind's check against measurements passed for structures, and missed for energies and levels. In r²SCAN+rVV10, 25 bond lengths of adatoms on metals, Si and Ge were off by a mean 1.3% (0.03 Å), and the commonest site was right in all 30 layers, though for I on Ni(100) the lowest structure was a rebuilt one, and not the measured overlayer. It overbound H, O, Cl and I on metals by a mean 12% of the bond to the free atom (0.41 eV in 14 cases, against a mark of 8%), and by 28% in the four with a halogen. On those 14, rev-vdW-DF2 erred by 12% and RPBE by 5%. They take the lowest calculated coverage, which can be below the measured one. In r²SCAN+rVV10, eight changes of a work function, ionisation energy or electron affinity were off by a mean 38% (0.51 eV, against a mark of 25%), and 11 of 12 measured signs were right. The largest error was 87% (2.6 eV), for O on diamond, where the search found a rebuilt layer that the real surface needn't have. Against nine measured enthalpies of reactions among main-group gases, the bare electronic energies were off by a mean 2% (0.16 eV) in r²SCAN+rVV10, 8% in RPBE, 5% in rev-vdW-DF2 and 2% in HSE06. Against four of tungsten's fluorides, which also lack spin–orbit coupling, r²SCAN+rVV10 overbound by a mean 7% (0.9 eV). Removal energies haven't been checked against measurements, and aren't etch rates. They can jump by several eV between coverages, with how well the hole heals. Of about 1,600 whose remaining atoms another calculation also reached, a fifth were over 10% lower with the rest in its lowest known form. RPBE's removal energies can be far below the others'. In one test each on Si, TiN and HfO₂, relaxing the slabs in RPBE at its own volume raised them by 1, 5 and 19% (up to 0.65 eV), which closed under a fifth of that difference. A second search, twice as hard and from another seed, ended over 0.05 eV a cell above or below the first in 3 of 78 plain overlayers, and in 33 of 76 rebuilt layers. Those 33 differed by a median 3% of the mean reaction energy (0.04 eV), and four by over 10%. On the same structures and one k-point, VASP differed from our DFT code by a mean 0.7% in both 173 reaction energies (0.01 eV) and 100 removal energies (0.03 eV).", "lowest_structure_in_r²SCAN+rVV10": "The added atoms lie on the surface, and break none of its back bonds.", "reaction_energies_eV (negative is downhill)": [{"reaction": "1/2 H₂(g) → H(surface)", "mean_from_the_starting_surface": {"r²SCAN+rVV10": -0.31, "RPBE": 0.01, "rev-vdW-DF2": -0.15}, "methods_on_its_sign": "too near zero to tell", "mean_from_1_to_2_in_the_cell": {"r²SCAN+rVV10": -0.31, "RPBE": 0.0, "rev-vdW-DF2": -0.16}}, {"reaction": "H(g) → H(surface)", "mean_from_the_starting_surface": {"r²SCAN+rVV10": -2.64, "RPBE": -2.28, "rev-vdW-DF2": -2.58}, "methods_on_its_sign": "they agree"}], "taking_off_an_atom": {"about": "The energy to take one atom of the surface into the gas, alone or with ligands from within 5 Å. PET-MAD-S ranked up to 12 unlike atoms that have enough within that reach, mostly with only their own and the nearest others, and DFT relaxed what the easiest of those left behind. That had no further search, so each value is an upper bound on its reaction's energy in this cell. A lone atom was taken from a modified site. Bonds and moves are net changes, since a like atom can drop into the hole. Only these products were tried.", "from_this_surface": [{"leaves_as": "Cu(g)", "its_unpaired_electrons_in_r²SCAN+rVV10": 1, "energy_eV": {"r²SCAN+rVV10": 4.52, "RPBE": 3.26, "rev-vdW-DF2": 3.91}, "methods_on_the_sign": "they agree", "bonds_cut": {"Cu–Cu": 7, "Cu–H": 1}, "net_bonds_gained_by_the_rest": {"Cu–H": 1}, "atoms_tried": 3, "largest_move_of_the_rest_Å": 1.07}, {"leaves_as": "CuH(g)", "its_unpaired_electrons_in_r²SCAN+rVV10": 0, "energy_eV": {"r²SCAN+rVV10": 4.1, "RPBE": 2.68, "rev-vdW-DF2": 3.38}, "methods_on_the_sign": "they agree", "bonds_cut": {"Cu–Cu": 7, "Cu–H": 3}, "its_ligands": "It had none of its 1 ligand, and took 1 from other atoms.", "atoms_tried": 12, "largest_move_of_the_rest_Å": 0.1}], "from_the_starting_surface": [{"leaves_as": "Cu(g)", "its_unpaired_electrons_in_r²SCAN+rVV10": 1, "energy_eV": {"r²SCAN+rVV10": 4.51, "RPBE": 3.31, "rev-vdW-DF2": 3.91}, "methods_on_the_sign": "they agree", "bonds_cut": {"Cu–Cu": 7}, "atoms_tried": 3, "largest_move_of_the_rest_Å": 0.06}]}, "the_modified_layer": {"about": "All in r²SCAN+rVV10, as means over each group. For the surface's own atoms, two numbers are the values before and after the modification. Bonds are judged by distance. A back bond joins two of the starting surface's atoms, other than H and terminal groups, and counts as broken once it's 25% longer or another atom has gone into it. ICOHP (more negative for a stronger covalent bond, and not a bond energy) and the bond order ICOBI come from our DFT code's own, still provisional projection, and compare only between bonds of the same elements. Bader's charges are left out where their basins are in doubt. Löwdin's depend on the projection, and show only trends.", "added_atoms": [{"atoms": "2 H, bonded to 3 Cu", "height_over_those_Å": 0.89, "Bader_charge_e": -0.3, "Löwdin_charge_e": -0.37, "H–Cu": {"length_Å": 1.729, "range_Å": [1.67, 1.82], "ICOHP_eV": -1.31, "ICOBI": 0.17}}], "lowest_and_highest_added_atom_over_the_starting_top_Å": [0.57, 0.57], "mean_distance_to_the_nearest_like_added_atom_Å": {"H": 3.2}, "the_surface's_atoms": [{"atoms": "4 Cu, bonded to 1 H of the added atoms", "rise_Å": 0.04, "Bader_charge_e": [-0.01, 0.1], "change_of_Löwdin_charge_e": 0.12, "back_bonds_an_atom": {"before": 9.0, "kept": 9.0}, "kept_back_bonds": {"to": "Cu", "length_Å": [2.496, 2.509], "ICOHP_eV": [-0.88, -0.81], "ICOBI": [0.124, 0.115]}}, {"atoms": "1 Cu, bonded to 2 H of the added atoms", "rise_Å": 0.08, "Bader_charge_e": [0.0, 0.22], "change_of_Löwdin_charge_e": 0.28, "back_bonds_an_atom": {"before": 7.0, "kept": 7.0}, "kept_back_bonds": {"to": "Cu", "length_Å": [2.474, 2.512], "ICOHP_eV": [-0.93, -0.72], "ICOBI": [0.142, 0.104]}}], "broken_back_bonds_in_the_cell": 0}, "levels_eV": {"work_function_before_and_after": {"r²SCAN+rVV10": [4.54, 4.52], "RPBE": [4.3, 4.28], "rev-vdW-DF2": [4.73, 4.7]}, "its_change": {"r²SCAN+rVV10": -0.03, "RPBE": -0.02, "rev-vdW-DF2": -0.02}}, "other_structures": {"others_that_r²SCAN+rVV10_relaxed_to_within_0.01_to_0.2_eV_a_cell": 6, "some_with_other_sites_or_bonds (which needn't be the next lowest)": [{"r²SCAN+rVV10_energy_above_this_one_eV_a_cell": 0.01, "added_atoms": "2 H bonded to 2 Cu. Broken bonds of the surface's own: 0."}, {"r²SCAN+rVV10_energy_above_this_one_eV_a_cell": 0.23, "added_atoms": "2 H bonded to 3 Cu. Broken bonds of the surface's own: 6. New ones: 4."}]}, "structure": {"about": "Relaxed in r²SCAN+rVV10, in Cartesian Å, and without its 32 deepest atoms.", "cell": [[10.07, 0.0, 0.0], [0.0, 7.121, 0.0], [0.0, 0.0, 28.0]], "added": ["H 3.76 0.96 11.29", "H 6.31 6.16 11.29"], "others": ["Cu 5.03 7.12 10.81", "Cu 2.50 7.08 10.74", "Cu 7.56 0.04 10.74", "Cu 5.03 3.56 10.73", "Cu 2.50 3.60 10.72", "Cu 7.57 3.52 10.72", "Cu 10.07 3.56 10.71", "Cu 10.07 7.12 10.70", "Cu 3.77 1.77 9.66", "Cu 6.29 5.35 9.66", "Cu 8.81 1.77 9.57", "Cu 1.25 5.35 9.57", "Cu 1.25 1.79 9.57", "Cu 8.82 5.33 9.57", "Cu 6.30 1.80 9.54", "Cu 3.77 5.32 9.54", "Cu 5.03 3.56 8.29", "Cu 2.52 3.54 8.28", "Cu 7.55 3.58 8.27", "Cu 5.03 0.00 8.27", "Cu 10.07 0.00 8.27", "Cu 7.55 0.00 8.27", "Cu 2.51 7.12 8.27", "Cu 10.07 3.56 8.26", "Cu 6.29 5.34 7.07", "Cu 3.78 1.78 7.07", "Cu 1.26 5.33 7.03", "Cu 8.81 1.79 7.03", "Cu 3.78 5.34 7.03", "Cu 6.29 1.78 7.03", "Cu 8.81 5.35 7.03", "Cu 1.26 1.77 7.03"]}, "run_times": ["r²SCAN+rVV10 relaxation of the starting surface in our DFT code, with other functionals' single points (64 atoms): 1,625 s on 16 vCPUs (AMD EPYC).", "r²SCAN+rVV10 relaxations of a gas in our DFT code, with other functionals' single points, 4 runs (1 to 2 atoms): 29 to 164 s each on 8 vCPUs (AMD EPYC).", "relaxations with the treatment undone, on the learned potential PET-MAD-S (1.6): 94 s on 32 vCPUs (Intel Xeon).", "r²SCAN+rVV10 relaxations of the surfaces that products leave behind, in our DFT code, with other functionals' single points, 2 runs (63 to 65 atoms): 877 to 4,224 s each on 32 vCPUs (AMD EPYC, Intel Xeon).", "basin hopping on the learned potentials PET-MAD-XS and PET-MAD-S (1.6), 2 runs (66 atoms): 585 to 727 s each on 16 vCPUs (Intel Xeon).", "r²SCAN+rVV10 relaxations of a coverage's candidates in our DFT code, with other functionals' single points (66 atoms): 4,327 s on 32 vCPUs (Intel Xeon).", "relaxations with a learned potential, and not DFT (66 atoms): 1 s on one shared H100."]}